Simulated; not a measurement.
{"fragment": "Cu(P(CH3)3)(acac)", "formula": "CuPC8H16O2", "covered_by": "O*, 15 in the cell, or 8.2 a nm²", "abbreviations": {"acac": "acetylacetonate, C5H7O2"}, "face": "θ-CuAl₂(001)", "about": "Part of a network of reactions for the thermal atomic layer deposition of CuAl2 on itself. The slab was cut from the crystal at rev-vdW-DF2's lattice (a = 6.044, c = 4.870 Å), and is 7.1 Å thick, with its lowest 55% of atoms held and Al outermost. In rev-vdW-DF2 it had the lowest surface energy of 29 endings of 9 low-index faces that aren't polar, each in its smallest cell, at chemical potentials midway between those of the film's equilibria with its two neighbouring solids. In rev-vdW-DF2's tests of this slab with Cl, CO and an adatom, a finer k-mesh than the energies' moved an energy of adsorption by up to 0.07 eV (5.8%), a wider cell (where the site was the same) by 0.02 eV (1.8%), and more held layers by 0.10 eV (8.0%), where the percentages are of those energies' mean size. The film is taken to be this form of the crystal, though it may grow in another, or be amorphous.", "method": "Plane-wave PAW DFT in our DFT code. rev-vdW-DF2 made the structures and vibrations, from starts that learned potentials proposed, and r²SCAN+rVV10, optB88-vdW and RPBE are single points on those structures. optB88-vdW is close kin to rev-vdW-DF2, so their agreement shows little. RPBE has no dispersion, so it binds large fragments too weakly, to the slab and to each other. A star marks what is adsorbed. Energies are electronic, with no zero-point energy unless they say so. PET-MAD ran with D3 dispersion. The slab is Al80Cu30, with its lowest 60 atoms held, in a cell of 1.83 nm² by 27.5 Å, with a dipole correction. Its k-mesh is 2×2 shifted for structures and 3×3 for energies, which are extrapolated from a Gaussian smearing of 0.2 eV. Each energy had a search for lower electronic states. rev-vdW-DF2's also tested for a magnet, and the other methods have spin only where it found one. In a bond or a structure the slab's atoms are marked (s) and the layer's (l), and z is from the slab's highest atom under the layer alone. Atoms count as bonded within 1.22 times the sum of their covalent radii plus 0.1 Å, and hollows of different stacking aren't told apart. Wavenumbers are with the slab held still, so by the reduced mass the stretch of a bond to one of its atoms is too low, by up to about half where that atom is much the lighter. The layer is held still too, so the stretch of a heavy atom's bond to one of its light atoms can be several times too low. The layer's copies are spectators, and whatever the equation names is added to them. Every structure has that same count, which stay whole on the slab but are arranged anew, and its energy is taken against the layer alone, as its own search arranged it, which needn't be the lowest way. What is added can squeeze the spectators into the rest of a small cell, which can cost more than on a wide face at this coverage. Only a metal atom that is added, bare or in a complex, may bond to spectators, and not if one of its ligands is their like. Any other bond to one counts as another species, and so as another step. Whether such a layer would form, or last at a process's temperature, isn't tested here.", "the_layer_alone_in_rev-vdW-DF2": {"copies_by_their_bonds": {"O to 3 Al": 13, "O to 2 Al and 1 Cu": 1, "O to 2 Al": 1}, "it_rebuilds_the_face": "It moves atoms of the slab by up to about 1.1 Å."}, "known_errors": ["Against 9 binding energies of H, O and small molecules on Ru, Rh and Ir, derived from measurements, the mean absolute error was 0.33 eV (29% of the mean size) in rev-vdW-DF2, 0.49 (43%) in r²SCAN+rVV10, 0.33 (29%) in optB88-vdW and 0.29 (25%) in RPBE. In rev-vdW-DF2, all of them were too strong. RPBE's error is mostly that of NH₃ and two alkanes, which it binds too weakly or not at all. In rev-vdW-DF2, 7 differences between them of over 0.2 eV (0.61 on average) were 25% off, and 100% had the right sign. So rev-vdW-DF2 missed our pass mark (0.2 eV and 25%, with differences under 50% off and 85% right in sign). Trends between faces are barely tested. No measured case had a halogen, a precursor or a large ligand, or was on Mo or a compound.", "In all 26 whole reactions that were checked against tabulated enthalpies (of metal halides, carbonyls and RuO₄), all four methods put the way from the gaseous precursor to the film too far uphill, by a mean 1.6 to 1.9 eV a molecule (47% to 57% of the mean size). Their spread doesn't show this error, and how it's shared among the steps is unknown.", "That check is of clean faces. Among spectators only two values were checked, water's binding among O on Ru and CO's barrier to burning among O on Rh (with 0.44 of a layer, against the measured 0.5), and the mean absolute error was 0.18 eV (20% of the mean size) in rev-vdW-DF2, 0.33 (37%) in r²SCAN+rVV10, 0.18 (21%) in optB88-vdW and 0.27 (30%) in RPBE. These are too few for a pass.", "A lower arrangement may exist. A fragment that is no step's reactant has seldom had such a start.", "Of 161 random states and tops on covered faces, a search twice as long from another seed found one lower by over 0.1 eV for 29 (18%), by 1.12 eV at most, and only a higher one for 25. It found one for 1 of the 2 that had none.", "In 14 random cases with no spin in the narrower cells, VASP's r²SCAN+rVV10 gave the saddles' heights over their two ends within 0.008 eV of this program's on average (1.0% of their mean size), and 0.04 eV at worst."], "search": "The learned potential PET-MAD relaxed 112 starts, and then 64 changes to the lowest. The starts brought the free molecule down onto the layer or into a hole in it, or took its poses from the clean face, so a lower form may lie behind a barrier. One more had DFT's state on the clean face, held while the spectators settled. Some were set aside, as it broke up (26 starts); one of the slab's atoms left its site (6 starts). Another learned potential relaxed the lowest again. DFT relaxed 5 of the proposed structures.", "reaction": "Cu(P(CH3)3)(acac)(g) → Cu(P(CH3)3)(acac)*", "its_energy_eV": {"covered": {"rev-vdW-DF2": -3.62, "r²SCAN+rVV10": -4.38, "optB88-vdW": -3.85, "RPBE": -1.14, "range": "3.24 eV, 100% of their mean size (0.76 eV without RPBE)", "signs": "agree"}, "clean": {"rev-vdW-DF2": -3.72, "r²SCAN+rVV10": -3.98, "optB88-vdW": -3.98, "RPBE": -1.76}}, "rise_from_the_clean_face_eV": {"rev-vdW-DF2": 0.1, "r²SCAN+rVV10": -0.41, "optB88-vdW": 0.14, "RPBE": 0.62, "range": "1.03 eV, 324% of their mean size (0.55 eV without RPBE)", "signs": "differ"}, "in_rev-vdW-DF2": {"bonded": "Cu to 3 Al and 1 Cu; O to 1 Al (×2); C to 1 Al", "bonded_on_the_clean_face": "Cu to 3 Al; O to 1 Al; C to 1 Al; O to 2 Al", "bonds_to_the_slab_Å": {"Cu1–Al(s)": [2.38, 2.51, 2.68], "Cu1–Cu(s)": [2.63], "O7–Al(s)": [1.79], "C10–Al(s)": [2.06], "O15–Al(s)": [1.79]}, "own_bonds_Å": {"C2–C6": 1.5, "Cu1–O7": 2.15, "C6–O7": 1.37, "C6–C8": 1.35, "C8–C10": 1.48, "C10–C11": 1.54, "Cu1–O15": 2.1, "C10–O15": 1.45, "Cu1–P20": 2.23, "C16–P20": 1.83, "P20–C21": 1.83, "P20–C25": 1.83}, "bader_charge_e": -2.01, "bader_charges_e": {"Cu1": -0.07, "C2": 0.03, "C6": 0.48, "O7": -1.35, "C8": -0.07, "C10": -0.08, "C11": 0.02, "O15": -1.3, "C16": -0.54, "P20": 1.59, "C21": -0.54, "C25": -0.53}, "work_function_eV": {"the_layer_alone": 4.32, "with_it": 3.56}, "to_the_nearest_spectators_Å": ["H14–O(l) 2.40", "O7–O(l) 2.66", "O15–O(l) 2.80"], "structure_Å": "Cu1 0.00 0.00 0.82; C2 1.43 3.93 2.27; H3 2.35 4.36 2.67; H4 1.00 4.65 1.54; H5 0.69 3.83 3.08; C6 1.67 2.60 1.62; O7 0.54 2.07 1.06; C8 2.85 1.94 1.67; H9 3.67 2.46 2.17; C10 3.19 0.57 1.20; C11 4.05 -0.10 2.29; H12 4.95 0.49 2.52; H13 3.46 -0.19 3.22; H14 4.37 -1.10 1.99; O15 2.07 -0.31 0.97; C16 -2.27 -1.14 3.34; H17 -2.66 -1.96 2.73; H18 -2.31 -1.43 4.40; H19 -2.91 -0.26 3.18; P20 -0.56 -0.74 2.84; C21 0.39 -2.24 3.28; H22 0.27 -2.49 4.34; H23 0.04 -3.08 2.66; H24 1.45 -2.06 3.05; C25 -0.04 0.50 4.07; H26 1.02 0.76 3.89; H27 -0.64 1.41 3.94; H28 -0.16 0.13 5.10; Cu(s) -0.30 -0.02 -1.80; Al(s) -0.08 2.27 -0.60; Al(s) -1.90 -0.97 -0.25; Al(s) 1.73 -1.17 -0.57; Al(s) 4.26 0.69 -0.56; O(l) 5.15 -2.59 0.27; O(l) -1.69 2.96 -0.08; O(l) 1.72 -2.95 0.07"}, "notes": ["Cu(P(CH3)3)(acac)* is bound differently on the clean face (Cu to 3 Al; O to 1 Al; C to 1 Al; O to 2 Al), so the two faces' values are of unlike states."], "doubts": ["Some of these results are doubtful; see the notes after them."], "notes_on_the_results": {"doubts": ["Cu(P(CH3)3)(acac)*, with the layer, moves an atom of the slab by about 1.59 Å, so it doesn't simply lie on the face as that was cut.", "On PET-MAD 27 of 112 starts of Cu(P(CH3)3)(acac)* broke up, so it may split where it reaches the slab, as most of those starts put it in a ready hole in the layer. Its state is only the lowest that stayed whole."]}, "run_times": ["a search for a fragment's layers with the learned potential PET-MAD (145 atoms): 3,817 s on 16 vCPUs (AMD EPYC).", "anneals by molecular dynamics, and relaxations with a learned potential, and not DFT (125 atoms): 107 s on one shared H100.", "relaxations with a learned potential, and not DFT, 2 runs (125 to 153 atoms): 2 s each on one shared H100.", "rev-vdW-DF2 relaxation of a slab in our DFT code, 10 runs (125 to 153 atoms): 142 to 2,091 s each on 16 vCPUs (AMD EPYC, Intel Xeon).", "rev-vdW-DF2 single point on a slab in our DFT code, with a search for lower electronic states, 8 runs (125 to 153 atoms): 44 to 841 s each on 16 vCPUs (AMD EPYC, Intel Xeon).", "a search for a fragment's poses with the learned potential PET-MAD (138 atoms): 2,880 s on 16 vCPUs (AMD EPYC).", "a search for a fragment's poses among spectators with the learned potential PET-MAD (153 atoms): 3,518 s on 16 vCPUs (Intel Xeon).", "a search for spectators' places around a held fragment with the learned potential PET-MAD (153 atoms): 370 s on 16 vCPUs (AMD EPYC).", "r²SCAN+rVV10 single point on a slab in our DFT code, with a search for lower electronic states, 5 runs (125 to 153 atoms): 217 to 660 s each on 16 vCPUs (AMD EPYC, Intel Xeon).", "optB88-vdW single point on a slab in our DFT code, with a search for lower electronic states, 5 runs (125 to 153 atoms): 80 to 340 s each on 16 vCPUs (AMD EPYC, Intel Xeon).", "RPBE single point on a slab in our DFT code, with a search for lower electronic states, 5 runs (125 to 153 atoms): 80 to 340 s each on 16 vCPUs (AMD EPYC, Intel Xeon).", "rev-vdW-DF2 force constants of an adsorbate by finite differences in our DFT code, 5 runs (153 atoms): 728 to 3,450 s each on 16 vCPUs (AMD EPYC, Intel Xeon).", "rev-vdW-DF2 relaxation with a molecule's height held in our DFT code, with the learned potential PET-MAD choosing the steps, 2 runs (153 atoms): 327 to 590 s each on 16 vCPUs (Intel Xeon).", "a run of our DFT code that needed more memory (153 atoms): 1,102 s on 16 vCPUs (Intel Xeon).", "rev-vdW-DF2 single point on a slab in our DFT code, with a search for lower electronic states (153 atoms): 495 s on 32 vCPUs (Intel Xeon)."]}